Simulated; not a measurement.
{"formula": "RbGa3(SeO3)2F6", "space_group": "P6_3mc", "property": "band gap", "method": {"name": "HSE06, without phonons or spin–orbit coupling, but for the values that name the coupling", "program": "dft"}, "structure": {"cell": {"a": 7.181, "c": 11.737}, "sites": [["Rb", "2b", "1/3", "2/3", 0.0051], ["Ga", "6c", 0.1662, 0.8338, 0.305], ["Se", "2a", 0, 0, 0.0891], ["Se", "2b", "1/3", "2/3", 0.5224], ["O", "6c", 0.1244, 0.8756, 0.1507], ["O", "6c", 0.2092, 0.7908, 0.4615], ["F", "6c", 0.1283, 0.8717, 0.8457], ["F", "6c", 0.46, 0.54, 0.2679]], "relaxed_in": "r²SCAN", "starting_structure": "a measured one from the Crystallography Open Database"}, "values": {"band_gap_eV": 6.95, "gap_type": "indirect", "valence_top_at": "K", "conduction_bottom_at": "M", "least_direct_gap_eV": 6.99, "least_direct_gap_at": "M", "band_gap_with_spin_orbit_eV": 6.94}, "ground_state": {"method": "r²SCAN", "program": "dft", "energy_above_hull_meV_per_atom": 0, "band_gap_eV": 5.81, "magnetic_order": "none"}, "notes_on_the_results": {"notes": ["At their nearest, the two edges' k-points lie 0.29 Å⁻¹ apart.", "The gap with spin–orbit coupling is HSE06's, less the 0.01 eV that the coupling takes from the gap in r²SCAN on this structure."], "on_the_method": {"known_error": "In our tests on 19 crystals other than halides to which it gave over 6 eV, HSE06 missed the measured gap, mostly an edge of absorption, by 0.65 eV on average, and was usually too narrow."}}, "run_times": {"this_property": ["HSE06 single point with band energies (36 atoms, 18 k-points, bands at 3 k-points): 83 s on 16 vCPUs (AMD EPYC).", "r²SCAN+SOC single point with band energies (36 atoms, 32 k-points, with a search for the band edges over many further k-points): 2.5 min on 16 vCPUs (AMD EPYC).", "Together these used 62 vCPU-minutes.", "Of these, the runs added for a study of the band edges with spin–orbit coupling (methods run: r²SCAN+SOC) used 40 vCPU-minutes.", "A calculation may also rest on runs that weren't added for it."]}}